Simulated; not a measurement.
{"material": "amorphous Hf₅₇Si₂₄Mg₁₉ oxide", "family": "amorphous high-κ oxides", "design": {"base": "Hf", "second": "Si", "second_percent": 24, "third": "Mg", "third_percent": 19, "fourth": null, "fourth_percent": 0, "nitrogen": 0}, "nominal_atomic_percent": {"Hf": 20.28, "Mg": 6.76, "O": 64.41, "Si": 8.54}, "method": "One cell of this glass, which learned potentials quenched from the melt and DFT then relaxed. One cell's values scatter about the glass's. Springs kept the hot anions from pairing. So fast a quench leaves more disorder than a real glass has, and the composition may really crystallise or unmix. VASP then calculated the cells in r²SCAN+rVV10 at one k-point, without spin. A learned potential proposes how the ions follow a strain or a field, and directions in which it slides are pinned. That can leave one cell's modulus a fifth too high. The moduli are Voigt's averages, an upper bound. Neighbours are counted within 1.32 times the cation's usual distance to its three nearest anions, and their means are over the cations. The mean bond length averages each kind of bond's median. The formation energy is from the elements' crystals and molecules, with no correction. The electrons' responses are plain r²SCAN's. The spectrum is of independent electrons on a finer mesh, with the empty bands raised by HSE06's shift. Tauc's line is fitted where α is 30,000 to 200,000 per cm, and no gap is given where it ends well below the cells' lowest transitions. The index is at 633 nm, from ε∞ in a finite field, with that spectrum's dispersion.", "check_against_measurements": {"summary": "Against measurements on dense films and bulk glasses of oxides and oxynitrides, this method's mean error, and its root-mean-square error in a change, were: density 1% low and 5% (45 cases); Young's modulus 18% low and 21% (29 cases); index 1% high and 3% (34 cases); dielectric constant κ 3% low and 37% (76 cases); Tauc gap 13% low and 23% (31 cases, and 1 with no value). Over amorphous materials of all sorts, they were 1% high and 2% for 50 bond lengths, and 1% high and 13% for 53 coordination numbers. No formation energy or thermal conductivity was compared.", "properties": {"density": {"bar": "met", "least_change_taken_as_resolved": "12%"}, "Young's modulus": {"bar": "missed, with an error in a change of 21% (23% among films), against a bar of 11% and 64% for predicting no change", "least_change_taken_as_resolved": "26%"}, "refractive index": {"bar": "missed, with an error in a change of 4.1% among films, against a bar of 3.5% and 19% for predicting no change", "least_change_taken_as_resolved": "7%"}, "dielectric constant κ": {"bar": "missed, with an error in a change of 37% (45% among films), against a bar of 15% and 90% for predicting no change", "least_change_taken_as_resolved": "57%"}, "Tauc gap": {"bar": "missed, with an error in a change of 23%, against a bar of 9% and 39% for predicting no change", "least_change_taken_as_resolved": "26%"}, "mean bond length": {"bar": "missed, with an error in a change of 2.7% among films, against a bar of 2% and 22% for predicting no change", "least_change_taken_as_resolved": "4%"}, "mean coordination number": {"bar": "missed, with an error in a change of 13% (15% among films), against a bar of 10% and 69% for predicting no change", "least_change_taken_as_resolved": "17%"}}}, "atoms_in_the_cell": {"Hf": 20, "Mg": 7, "O": 65, "Si": 9}, "density_g_per_cm3": 6.567, "youngs_modulus_gpa": 110.699, "mean_coordination": 5.278, "mean_bond_length_angstrom": 1.996, "formation_energy_ev_per_atom": -3.394, "static_dielectric_constant": 12.459, "refractive_index": 1.872, "tauc_gap_ev": 5.671, "bulk_modulus_gpa": 102.646, "shear_modulus_gpa": 41.923, "electronic_dielectric_constant": 3.421, "hse06_gap_between_levels_at_gamma_ev": 5.366, "failures": [], "structure_from_the_learned_potential": {"cubic_cell_side_angstrom": 10.883, "positions_angstrom": {"Hf": [[3.336, 7.283, 5.177], [8.787, 1.752, 0.548], [3.904, 3.695, 5.596], [1.879, 4.87, 3.147], [0.18, 9.866, 1.358], [4.959, 1.157, 7.611], [8.11, 8.677, 1.144], [1.233, 5.92, 7.057], [2.13, 8.417, 10.026], [10.668, 3.623, 8.885], [10.547, 6.278, 0.927], [7.001, 6.857, 9.24], [10.206, 8.285, 8.814], [3.595, 10.488, 5.19], [7.599, 3.975, 6.724], [3.268, 7.793, 1.982], [5.601, 8.681, 6.949], [1.67, 0.451, 8.675], [1.546, 1.925, 0.732], [6.197, 3.636, 9.646]], "Mg": [[8.643, 9.746, 4.059], [9.211, 4.334, 3.258], [4.885, 9.093, 10.343], [10.684, 7.481, 3.972], [0.602, 2.75, 6.021], [6.134, 1.03, 4.632], [6.312, 5.897, 4.525]], "O": [[7.017, 7.197, 1.927], [6.917, 9.285, 10.479], [1.313, 7.255, 8.549], [7.969, 0.858, 9.846], [10.592, 5.232, 10.187], [3.616, 7.477, 10.872], [6.129, 10.425, 8.401], [7.154, 9.704, 2.703], [6.329, 4.902, 2.644], [10.496, 1.546, 4.66], [0.63, 9.697, 8.389], [5.889, 0.525, 1.152], [5.102, 3.088, 1.137], [4.074, 3.743, 3.494], [0.139, 8.231, 10.717], [6.428, 2.408, 3.371], [3.194, 5.601, 6.389], [10.68, 9.898, 3.664], [1.896, 3.757, 4.882], [5.801, 4.375, 5.634], [4.885, 10.822, 3.571], [8.735, 5.287, 1.601], [10.775, 5.494, 3.226], [8.713, 9.575, 8.592], [8.687, 7.377, 10.328], [2.329, 2.368, 9.755], [4.871, 9.054, 1.542], [9.092, 2.338, 2.618], [8.084, 5.759, 5.572], [0.545, 1.9, 7.825], [1.595, 3.607, 1.738], [9.866, 8.059, 2.067], [6.837, 5.16, 8.284], [9.018, 8.101, 4.993], [3.12, 0.364, 7.257], [1.575, 6.482, 1.642], [3.354, 1.146, 1.033], [9.14, 10.514, 1.068], [3.105, 8.878, 3.889], [3.482, 6.271, 3.393], [3.646, 2.967, 7.571], [4.301, 4.324, 9.688], [3.606, 8.819, 6.493], [2.011, 9.121, 1.286], [8.079, 0.617, 4.645], [6.512, 5.578, 10.816], [1.805, 4.57, 8.615], [8.645, 3.27, 4.993], [1.265, 7.004, 5.268], [7.455, 7.677, 7.248], [10.861, 4.425, 6.889], [5.584, 10.512, 6.071], [1.879, 0.514, 4.78], [5.451, 7.429, 5.344], [0.863, 0.148, 10.682], [6.396, 2.62, 7.714], [5.36, 7.843, 8.786], [8.839, 3.502, 8.218], [9.919, 6.993, 7.234], [4.543, 1.743, 5.593], [0.765, 0.812, 2.324], [10.472, 2.481, 10.709], [3.224, 9.963, 9.581], [7.53, 3.166, 0.149], [5.098, 1.743, 9.814]], "Si": [[3.064, 3.633, 8.95], [7.491, 10.338, 9.306], [0.573, 0.439, 3.899], [5.652, 10.241, 2.292], [8.919, 1.893, 4.178], [4.8, 1.584, 0.542], [8.633, 7.14, 6.228], [5.456, 3.441, 2.705], [7.168, 5.675, 1.426]]}}, "structure_relaxed_by_dft": {"cubic_cell_side_angstrom": 10.837, "positions_angstrom": {"Hf": [[3.316, 7.26, 5.167], [8.739, 1.731, 0.556], [3.875, 3.683, 5.583], [1.906, 4.863, 3.136], [0.194, 9.82, 1.366], [4.938, 1.147, 7.586], [8.086, 8.631, 1.133], [1.192, 5.867, 7.011], [2.133, 8.376, 9.981], [10.58, 3.595, 8.864], [10.516, 6.244, 0.944], [6.96, 6.842, 9.199], [10.176, 8.197, 8.798], [3.575, 10.464, 5.17], [7.555, 3.974, 6.682], [3.281, 7.766, 1.984], [5.563, 8.656, 6.929], [1.662, 0.435, 8.651], [1.549, 1.921, 0.73], [6.212, 3.62, 9.58]], "Mg": [[8.611, 9.712, 4.062], [9.178, 4.324, 3.257], [4.871, 9.053, 10.306], [10.641, 7.449, 3.948], [0.596, 2.719, 6.014], [6.101, 1.04, 4.633], [6.266, 5.89, 4.482]], "O": [[6.978, 7.163, 1.914], [6.899, 9.226, 10.414], [1.303, 7.198, 8.509], [7.936, 0.865, 9.785], [10.549, 5.222, 10.138], [3.623, 7.44, 10.826], [6.112, 10.364, 8.354], [7.146, 9.664, 2.7], [6.283, 4.878, 2.623], [10.437, 1.557, 4.642], [0.648, 9.624, 8.371], [5.906, 0.536, 1.139], [5.064, 3.078, 1.118], [4.022, 3.72, 3.466], [0.155, 8.178, 10.69], [6.399, 2.395, 3.353], [3.18, 5.584, 6.371], [10.638, 9.865, 3.651], [1.863, 3.769, 4.888], [5.766, 4.363, 5.592], [4.87, 10.787, 3.555], [8.703, 5.264, 1.598], [10.735, 5.477, 3.192], [8.712, 9.525, 8.546], [8.665, 7.336, 10.289], [2.346, 2.347, 9.718], [4.872, 9.025, 1.531], [9.053, 2.322, 2.601], [8.036, 5.745, 5.525], [0.518, 1.883, 7.818], [1.581, 3.611, 1.718], [9.834, 8.022, 2.065], [6.79, 5.166, 8.214], [8.994, 8.073, 4.971], [3.104, 0.358, 7.23], [1.599, 6.465, 1.656], [3.351, 1.112, 1.032], [9.107, 10.464, 1.049], [3.078, 8.851, 3.869], [3.52, 6.244, 3.391], [3.62, 2.951, 7.527], [4.309, 4.311, 9.618], [3.578, 8.79, 6.475], [2.021, 9.083, 1.272], [8.031, 0.615, 4.648], [6.493, 5.546, 10.752], [1.77, 4.526, 8.558], [8.589, 3.272, 4.965], [1.254, 6.954, 5.221], [7.424, 7.663, 7.22], [10.747, 4.38, 6.861], [5.561, 10.479, 6.043], [1.857, 0.547, 4.798], [5.427, 7.415, 5.312], [0.865, 0.142, 10.639], [6.36, 2.606, 7.634], [5.315, 7.81, 8.75], [8.725, 3.497, 8.257], [9.88, 6.93, 7.195], [4.492, 1.729, 5.554], [0.785, 0.819, 2.322], [10.431, 2.464, 10.678], [3.232, 9.936, 9.547], [7.493, 3.159, 0.183], [5.09, 1.729, 9.752]], "Si": [[3.053, 3.622, 8.908], [7.48, 10.289, 9.246], [0.569, 0.454, 3.893], [5.652, 10.212, 2.285], [8.857, 1.891, 4.161], [4.788, 1.571, 0.524], [8.594, 7.114, 6.198], [5.415, 3.423, 2.684], [7.134, 5.637, 1.413]]}}, "run_times": ["melt and quench on the learned potential PET-MAD-S 1.6 (with VASP's single points, to correct its pressure), 6 runs (98 to 101 atoms): 4,608 to 4,715 s each on 4 vCPUs (AMD EPYC).", "r²SCAN+rVV10 relaxation in VASP, 6 runs (98 to 101 atoms): 288 to 470 s each on 16 vCPUs (AMD EPYC, Intel Xeon).", "r²SCAN response to a field in VASP, 4 runs (98 to 101 atoms): 1,195 to 1,464 s each on 16 vCPUs (AMD EPYC).", "r²SCAN+rVV10 force constants in VASP, 4 runs (98 to 101 atoms): 460 to 726 s each on 16 vCPUs (AMD EPYC, Intel Xeon).", "r²SCAN+rVV10 elastic constants in VASP, 6 runs (98 to 101 atoms): 658 to 1,280 s each on 16 vCPUs (AMD EPYC, Intel Xeon).", "HSE06 levels in VASP, 4 runs (98 to 101 atoms): 162 to 203 s each on 16 vCPUs (AMD EPYC).", "r²SCAN optical spectrum in VASP, 4 runs (98 to 101 atoms): 353 to 685 s each on 16 vCPUs (AMD EPYC, Intel Xeon).", "r²SCAN response to a field in VASP (again, by damped steps, as the Born charges had missed their sum rule) (98 atoms): 2,490 s on 16 vCPUs (AMD EPYC)."]}